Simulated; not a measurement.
{"formula": "ZrIn5", "space_group": "P4/mmm", "property": "optical response and colour of a metal", "method": {"name": "r²SCAN", "program": "dft", "known_error": "In our tests on 21 metals, its reflectance near 633 nm missed the measured one by 4 percentage points in the median, but by 19 to 28 in copper, TiN and AuAl₂, and in an earlier test by 38 in VN."}, "notes": ["The spectrum is that of independent particles, without local fields or spin–orbit coupling. The free electrons' damping isn't calculated, but taken as 0.1 eV. The transitions between bands are smeared by 0.1 eV, and their lifetimes, which would smooth peaks and dips, are left out.", "A reflectance is a flat surface's at normal incidence, and the colour is that of its mirror reflection in daylight. They and ε are means over polarisations. The film is free-standing and has that mean ε, and the sunlight is AM1.5G. The sphere is far smaller than the wavelength, and a value for a range is a mean over photon energy.", "The lowest plasmon is taken as the first energy at which ε₁ rises through zero with an ε₂ under 2, or under 5 if that zero is sharp. The strongest peak of energy loss can lie far higher. Over 8 eV ε₁ often grazes zero, so the plasmon can be many eV wide, and another zero could have counted. Its energy hasn't been tested against measurement."], "values": {"unscreened_plasma_energy_of_free_electrons_eV": 5.37, "least_unscreened_plasma_energy_over_polarisations_eV": 4.74, "polarisation_of_plasmon_and_onset": "across c", "lowest_plasmon_eV": 12.13, "interband_onset_eV": null, "reflectance_percent": {"450 nm": 78, "550 nm": 75, "633 nm": 72, "650 nm": 73}, "permittivity_at_633_nm": {"ε1": -19, "ε2": 36}, "interband_ε2": {"0.5 eV": 113, "0.75 eV": 81, "1 eV": 68, "1.25 eV": 59, "1.5 eV": 56, "2 eV": 36, "3 eV": 11, "5 eV": 2.9}, "plasmonic_quality_−ε1/ε2_at_633_nm": 0.52, "colour_CIELAB": {"L*": 90, "a*": -2, "b*": -3, "C*": 4}, "sunlight_absorbed_by_an_opaque_piece_percent": 24, "daylight_through_a_10_nm_film_percent": 9, "width_of_hyperbolic_range_eV": 0.0, "absorption_of_a_small_sphere_in_water_um2_per_um3": {"400 to 700 nm": 6.6, "700 to 1350 nm": 2.3}, "mean_interband_ε2_from_800_to_2500_nm": 73}, "structure": {"cell": {"a": 3.182, "c": 14.799}, "sites": [["Zr", "1a", 0, 0, 0], ["In", "1d", 0.5, 0.5, 0.5], ["In", "2g", 0, 0, 0.3163], ["In", "2h", 0.5, 0.5, 0.1465]], "relaxed_in": "r²SCAN", "starting_structure": "a calculated one from the Alexandria database"}, "ground_state": {"method": "r²SCAN", "program": "dft", "energy_above_hull_meV_per_atom": 154, "magnetic_order": "none"}, "notes_on_the_results": {"notes": ["The free electrons' plasma energy is 5.37 eV (5.7 across c and 4.7 along c). The plasmon is given for light polarised across c, where the crystal conducts best. With the transitions between bands, the lowest plasmon lies at 12.13 eV, where that polarisation's ε₁ rises through zero and ε₂, with the free electrons' part, is 0.23.", "For light polarised across c, the ε₂ of the transitions between bands is already over 1 at 0.3 eV, the lowest energy that is looked at, so no onset is given. A clear window, in which it stays under 1 just above the plasmon, is looked for only where the plasmon lies under 5 eV.", "At 633 nm, depending on the polarisation, it reflects 73% across c and 70% along c, a contrast of 3 points.", "The absorption of a small sphere of it in water has no strong, clear peak between 0.5 and 5 eV, but rises to 92 μm² per μm³ by 5 eV. The sphere's plasmon needs ε₁ near −3.5 and a small ε₂.", "From 0.93 eV to 1.28 eV, ε₁ is negative for one polarisation and positive for another. But to count as hyperbolic it has to be larger in size than ε₂ in both, and no such range is 0.05 eV wide. Within that stretch it comes nearest at 1.12 eV, where ε is −27 + 69i across c and 9.1 + 59i along c."]}, "run_times": {"this_property": ["r²SCAN single point with independent-particle optics (6 atoms, 392 k-points, 89 bands, k·p interpolation between the k-points): 89 s on 4 vCPUs (Intel Xeon)."]}}